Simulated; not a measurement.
{"formula": "PdP2", "space_group": "Pa-3", "property": "relaxed structure and formation energy", "method": {"name": "r²SCAN", "program": "dft", "known_error": "On compounds other than oxides and halides in our tests, it missed measured formation enthalpies by 0.06 eV per atom and volumes by 1.6% on average. Its competing phases and elements may have used any of our builds. Put on one zero, their energies agreed within 0.13 meV per atom in nine of ten, but about one magnetic run in fifty ended in another state."}, "notes": ["A learned potential took the relaxation's first steps, and DFT finished it. No distortion of lower symmetry was looked for, except any that an order of spins or orbitals brings, so the crystal may be unstable against one.", "The hull is built from a list of measured and predicted phases of these elements, in the same method. Most of those were relaxed by a learned potential and then loosely by DFT, which in a few left the potential's cell as it was.", "In our tests the cohesive energies of 22 transition metals missed by 0.4 eV per atom on average, and a compound carries its elements' errors in proportion.", "The formation energy is relative to fcc Pd (ferromagnetic in r²SCAN, unlike the real metal; the moments lower that metal by about 10 meV per Pd atom) and black P (measured enthalpies usually start from red P or else from white P, which lies higher)."], "caution": "Some of these results are doubtful; see the notes after them.", "values": {"formation_energy_eV_per_atom": -0.437, "energy_above_hull_meV_per_atom": 59, "cohesive_energy_eV_per_atom": 4.06, "band_gap_eV": 0.17, "gap_is_direct": false, "least_direct_gap_eV": 0.83, "density_g_per_cm3": 5.91, "volume_Å3_per_atom": 15.77, "magnetic_order": "none", "dimensions_of_bonding": 3, "is_polar": false, "nearest_neighbours_Å": {"P–P": 2.17, "Pd–P": 2.41}, "neighbours": {"Pd": "6 P at 2.41 Å [PdP₆ octahedron, angles 86 to 94°]", "P": "1 P at 2.17 Å and 3 Pd at 2.41 Å"}, "lowest_mixture_of_other_formulas": [{"formula": "PdP3", "space_group": "Im-3", "share_of_atoms": 0.815, "formation_energy_eV_per_atom": -0.292, "structure_is_from": "the Materials Project"}, {"formula": "Pd7P3", "space_group": "R-3", "share_of_atoms": 0.185, "formation_energy_eV_per_atom": -0.503, "structure_is_from": "the Materials Project"}], "energy_above_that_mixture_meV_per_atom": -106}, "measured": ["Measured on PdP2 (C2/c): band gap 0.65 eV.", "Measured on PdP2 (NiP2 type, C2/c): density 5.631 g/cm³ (calculated from the unit cell).", "Measured on PdP2 (monoclinic, C2/c): density 5.631 g/cm³ (single crystal, X-ray density, single-crystal X-ray diffraction)."], "structure": {"cell": {"a": 5.741}, "sites": [["Pd", "4a", 0, 0, 0], ["P", "8c", 0.3907, 0.3907, 0.3907]], "relaxed_in": "r²SCAN", "before_relaxation": {"source": "a calculated one from the Alexandria database", "space_group": "Pa-3", "cell": {"a": 5.766}, "sites": [["Pd", "4a", 0, 0, 0], ["P", "8c", 0.3905, 0.3905, 0.3905]]}}, "notes_on_the_results": {"notes": ["With a gap as narrow as this crystal's, r²SCAN can put the wrong valley lowest, as it does in Ge.", "Through its 6 P, Pd shares corners with 12 Pd (Pd–P–Pd 115°).", "The crystal lies 59 meV per atom above another structure of this formula, one from the Materials Project in space group C2/c. That structure has a formation energy of −0.497 eV per atom and 16.9 Å³ per atom, and is listed with 6 atoms in its primitive cell. On its own mesh of k-points, that structure's gap is 0.6 eV in r²SCAN (a full calculation, which looks between those k-points, may find it up to 1 eV narrower, or closed). The Materials Project or the COD lists a sample in that space group.", "The relaxed crystal is itself among the listed phases, one built by analogy with a form of PtP₂.", "No moments survive from a start with parallel spins.", "The band gap is indirect, from a point near k = (0.39, 0, 0.38) to R. The least direct gap lies at a point near k = (0.4, 0, 0.36). Here k is in the reciprocal axes of the conventional cell.", "In r²SCAN, a gap as narrow as this crystal's is often half the real one, or less."]}, "run_times": {"relaxation_and_ground_state": ["The learned potential PET-MAD, first guess at the structure, which DFT may not use (12 atoms): 10 s on 4 vCPUs (AMD EPYC).", "r²SCAN single point, 5 runs (12 atoms): from 5 s (54 k-points, light settings) to 10 s (256 k-points) on 4 vCPUs (AMD EPYC), summing to 39 s.", "r²SCAN relaxation (12 atoms, 5×5×5 k-mesh, 5 steps): 10 s on 4 vCPUs (AMD EPYC).", "r²SCAN single point with band energies, 4 runs (12 atoms, 128 k-points): from 8 s (bands at 10 k-points) to 14 s (bands at 55 k-points) on 4 vCPUs (AMD EPYC), summing to 48 s.", "Together these used 7.1 vCPU-minutes."]}}